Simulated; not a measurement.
{"material": "Fm-3m HfN(100) on P6₃/mmc Ta₄AlC₃(0001)", "family": "joints between two conductors", "design": {"substrate": "Ta4AlC3", "film": "HfN", "fit": 1}, "method": "One abrupt interface between two stoichiometric slabs in vacuum, at 0 K, with the film strained to the substrate. Indices are on the axes of each space group's standard setting. Each crystal was relaxed beforehand in r²SCAN+rVV10 in VASP. The learned potential PET-MAD ranked its faces and endings, and with D3 chose the arrangement, and but for magnetic metals and some other magnets set the film's thinning and inner displacements and each slab's far face, which DFT holds as they are. r²SCAN+rVV10 in our DFT code (PAW, 480 eV, dipole correction) relaxed up to 6 Å on each side of the interface, and the same atoms of each slab alone, for up to three pairs of endings. The values are those of the pair with the highest work of separation less the cost of its two cuts, which is the potential's less what the bare slabs gain in DFT.", "check_against_measurements": {"summary": "The works were compared with published values for 30 pairs. The 6 pairs of solid elements, whose values rest on estimated surface energies, were 0.27 J/m² off (root mean square), but the 24 of a metal on a carbide, nitride or boride, mostly measured as liquid drops and then raised by 28% (the median by which the solid metals' calculated surface energies exceed their liquids' measured surface tensions), were 1.3 J/m² too high on average, and their differences hardly beat predicting none (1.15 against 1.26 J/m²). The work functions of 41 faces, nearly all of elements, were 0.31 eV off, and 0.11 eV too low on average. Works between other compounds, and the distance, are unchecked. About a fifth of the library was added after this comparison: most of its magnets, ordered alloys and semimetals, every crystal of over 24 atoms, and those with Pr, Nd or a noble gas.", "properties": {"work of separation": {"bar": "missed, with an error in a change of 1.18 J/m², against a bar of 0.45 and 1.44 for predicting no change", "least_change_taken_as_resolved": "1.45 J/m²"}, "contact potential": {"bar": "missed, with an error in a change of 0.41 eV, against a bar of 0.30 and 0.82 for predicting no change", "least_change_taken_as_resolved": "0.45 eV"}}}, "warnings": ["Nothing tests how far the two crystals would react in time, or whether this interface could be grown. Other faces, endings or oxygen contents can give very different values."], "substrate": {"formula": "Ta4AlC3", "space_group": "P6_3/mmc", "lattice_lengths_A": [3.118, 3.118, 24.13], "face": "(0001)", "cells_in_the_ending": 1, "outer_planes_before_relaxing": "Ta, C at 1.2 Å, Ta at 2.5 Å", "on_the_relaxed_bare_face": "each element's outermost atom lies at a depth of 0.0 Å for Ta, 1.2 Å for C and 9.8 Å for Al", "bare_work_function_eV": 4.89}, "film": {"formula": "HfN", "space_group": "Fm-3m", "lattice_lengths_A": [4.514, 4.514, 4.514], "face": "(100)", "cells_in_the_ending": 1, "outer_planes_before_relaxing": "HfN, HfN at 2.3 Å", "on_the_relaxed_bare_face": "each element's outermost atom lies at a depth of 0.0 Å for N and 0.2 Å for Hf", "note": "The lattice lengths are the unstrained crystal's, and the bare levels the strained film's.", "bare_work_function_eV": 2.19}, "fit": "5 cells of HfN(100) on 6 of Ta₄AlC₃(0001), with [011] along [11-20], in 50.5 Å² and 108 atoms; the film is strained by +1.5% and −2.3% in the plane and +0.3% along its normal", "values": {"work_of_separation_J_per_m2": 2.77, "shortest_distance_across_A": 2.74, "contact_potential_eV": -2.7}, "standard_errors": {}, "definitions": {"work_of_separation_J_per_m2": "The energy to part the interface into two relaxed slabs, with the film still strained.", "shortest_distance_across_A": "The shortest distance between an atom of the substrate and one of the film.", "contact_potential_eV": "The film's work function less the substrate's, on the bare faces that join."}, "search": ["the learned potential PET-MAD, with D3's dispersion, relaxed 32 placings of 2 pairs of endings, and has a work of separation of 2.93 J/m² for this one", "Ta₄AlC₃ ends, before relaxing and in one cell of its face, in Ta, C at 1.2 Å, Ta at 2.5 Å", "HfN ends, before relaxing and in one cell of its face, in HfN, HfN at 2.3 Å"], "other_endings": ["in the same DFT with Ta₄AlC₃ ending in Al, Ta at 2.2 Å, which ranks 0.39 J/m² behind: contact potential −2.25 eV and work of separation 2.41 J/m², with a bare work function of 4.45 eV for Ta₄AlC₃ and Hf–Al nearest across (its joined cell's furthest atom, of Al, moved 0.34 Å)"], "bonding": "shortest distance across 2.74 Å (N–Ta, the film's atom first); contacts within 1.17 times their covalent radii and 0.7 Å of both atoms' shortest: N–Ta 4.0 per nm² at 2.74–2.82 Å, Hf–Ta 17.8 per nm² at 2.91–3.40 Å", "structure": {"cell_A": [[3.118, 0.0, 0.0], [0.0, 16.204, 0.0], [0.0, 0.0, 38.4]], "symbols": "Al Ta C Ta C Ta C Ta Al Ta C Ta C Ta C Ta Al Ta C Ta C Ta C Ta Al Ta C Ta C Ta C Ta Al Ta C Ta C Ta C Ta Al Ta C Ta C Ta C Ta Hf N Hf N Hf N Hf N Hf N Hf N Hf N Hf N Hf N Hf N Hf N Hf N Hf N Hf N Hf N Hf N Hf N Hf N Hf N Hf N Hf N Hf N Hf N Hf N Hf N Hf N Hf N Hf N Hf N Hf N", "substrate_atoms": 48, "positions_from_the_learned_potential_A": [[1.56, 0.9, 7.17], [3.11, 0.0, 9.36], [3.12, 1.8, 10.56], [1.56, 0.9, 11.84], [3.11, 0.02, 13.11], [0.0, 1.82, 14.39], [1.56, 0.89, 15.62], [3.11, 0.0, 16.78], [0.0, 3.6, 7.17], [1.56, 2.7, 9.36], [1.56, 4.5, 10.56], [3.12, 3.6, 11.84], [1.56, 2.74, 13.14], [1.55, 4.57, 14.56], [3.1, 3.62, 15.78], [1.53, 2.63, 16.82], [1.56, 6.3, 7.17], [3.11, 5.41, 9.36], [3.12, 7.2, 10.56], [1.56, 6.3, 11.84], [3.11, 5.42, 13.18], [0.01, 7.18, 14.54], [1.58, 6.29, 15.89], [0.05, 5.34, 17.25], [0.0, 9.0, 7.17], [1.56, 8.11, 9.36], [1.56, 9.9, 10.56], [3.12, 9.0, 11.84], [1.56, 8.09, 13.2], [1.57, 9.92, 14.57], [0.0, 9.05, 15.88], [1.57, 8.13, 16.97], [1.56, 11.7, 7.17], [3.11, 10.81, 9.36], [3.12, 12.6, 10.56], [1.56, 11.7, 11.84], [0.0, 10.77, 13.17], [0.0, 12.54, 14.47], [1.58, 11.7, 15.82], [0.04, 10.94, 17.24], [0.0, 14.4, 7.17], [1.56, 13.51, 9.36], [1.56, 15.3, 10.56], [3.12, 14.4, 11.84], [1.56, 13.47, 13.14], [1.55, 15.3, 14.38], [3.1, 14.41, 15.64], [1.54, 13.57, 16.78], [0.16, 1.72, 31.03], [1.72, 3.34, 31.23], [1.71, 3.34, 28.86], [0.16, 1.72, 28.88], [0.15, 1.72, 26.61], [1.71, 3.35, 26.61], [1.71, 3.35, 24.37], [0.16, 1.72, 24.37], [0.16, 1.72, 22.08], [1.72, 3.35, 22.03], [1.75, 3.35, 19.62], [0.16, 1.72, 20.01], [0.16, 14.69, 31.03], [1.72, 0.1, 31.23], [1.71, 0.1, 28.86], [0.16, 14.69, 28.88], [0.15, 14.69, 26.61], [1.71, 0.1, 26.61], [1.71, 0.1, 24.39], [0.16, 14.69, 24.36], [0.16, 14.69, 22.06], [1.72, 0.1, 22.08], [1.68, 0.12, 19.51], [0.15, 14.7, 19.99], [0.16, 11.45, 31.03], [1.72, 13.07, 31.23], [1.71, 13.07, 28.86], [0.16, 11.45, 28.88], [0.15, 11.45, 26.61], [1.71, 13.07, 26.61], [1.71, 13.06, 24.36], [0.15, 11.45, 24.32], [0.15, 11.45, 22.05], [1.72, 13.06, 22.02], [1.76, 13.05, 19.61], [0.15, 11.4, 19.74], [0.16, 8.21, 31.03], [1.72, 9.83, 31.23], [1.71, 9.83, 28.86], [0.16, 8.21, 28.88], [0.15, 8.21, 26.61], [1.71, 9.83, 26.61], [1.71, 9.84, 24.36], [0.15, 8.21, 24.39], [0.15, 8.2, 22.15], [1.71, 9.83, 22.03], [1.69, 9.75, 19.68], [0.14, 8.19, 20.03], [0.16, 4.96, 31.03], [1.72, 6.58, 31.23], [1.71, 6.58, 28.86], [0.16, 4.96, 28.88], [0.15, 4.97, 26.61], [1.71, 6.59, 26.61], [1.71, 6.57, 24.36], [0.16, 4.96, 24.32], [0.15, 4.96, 22.05], [1.71, 6.57, 22.04], [1.71, 6.64, 19.71], [0.15, 5.0, 19.73]], "relaxed_positions_A": [[1.56, 0.9, 7.17], [3.11, 0.0, 9.36], [3.12, 1.8, 10.56], [1.56, 0.9, 11.84], [3.11, 0.01, 13.13], [-0.0, 1.81, 14.46], [1.55, 0.88, 15.69], [3.09, 0.0, 16.87], [0.0, 3.6, 7.17], [1.56, 2.7, 9.36], [1.56, 4.5, 10.56], [3.12, 3.6, 11.84], [1.56, 2.72, 13.15], [1.57, 4.53, 14.54], [3.1, 3.6, 15.79], [1.54, 2.65, 16.9], [1.56, 6.3, 7.17], [3.11, 5.41, 9.36], [3.12, 7.2, 10.56], [1.56, 6.3, 11.84], [3.12, 5.41, 13.19], [0.02, 7.2, 14.56], [1.61, 6.28, 15.86], [0.08, 5.35, 17.12], [0.0, 9.0, 7.17], [1.56, 8.11, 9.36], [1.56, 9.9, 10.56], [3.12, 9.0, 11.84], [1.57, 8.1, 13.2], [1.57, 9.91, 14.56], [0.01, 9.04, 15.86], [1.58, 8.12, 17.01], [1.56, 11.7, 7.17], [3.11, 10.81, 9.36], [3.12, 12.6, 10.56], [1.56, 11.7, 11.84], [0.01, 10.78, 13.17], [-0.01, 12.59, 14.49], [1.59, 11.71, 15.8], [0.07, 10.87, 17.08], [0.0, 14.4, 7.17], [1.56, 13.51, 9.36], [1.56, 15.3, 10.56], [3.12, 14.4, 11.84], [1.56, 13.49, 13.15], [1.54, 15.3, 14.44], [3.08, 14.42, 15.71], [1.52, 13.54, 16.87], [0.41, 1.72, 31.07], [1.97, 3.34, 31.27], [1.97, 3.34, 28.9], [0.41, 1.72, 28.92], [0.4, 1.72, 26.65], [1.96, 3.34, 26.65], [1.96, 3.35, 24.37], [0.4, 1.72, 24.42], [0.42, 1.73, 22.12], [1.97, 3.35, 22.05], [2.04, 3.38, 19.71], [0.41, 1.77, 19.99], [0.41, 14.69, 31.07], [1.97, 0.1, 31.27], [1.97, 0.1, 28.9], [0.41, 14.69, 28.92], [0.4, 14.69, 26.65], [1.96, 0.1, 26.65], [1.97, 0.1, 24.39], [0.41, 14.69, 24.41], [0.43, 14.68, 22.11], [1.98, 0.11, 22.07], [1.88, 0.13, 19.63], [0.44, 14.66, 19.98], [0.41, 11.45, 31.07], [1.97, 13.07, 31.27], [1.97, 13.07, 28.9], [0.41, 11.45, 28.92], [0.4, 11.45, 26.65], [1.96, 13.07, 26.65], [1.97, 13.07, 24.37], [0.41, 11.45, 24.39], [0.41, 11.44, 22.12], [1.98, 13.06, 22.04], [2.13, 13.05, 19.68], [0.4, 11.37, 19.84], [0.41, 8.2, 31.07], [1.97, 9.82, 31.27], [1.97, 9.82, 28.9], [0.41, 8.2, 28.92], [0.4, 8.21, 26.65], [1.96, 9.83, 26.65], [1.96, 9.83, 24.39], [0.4, 8.21, 24.45], [0.4, 8.2, 22.18], [1.96, 9.83, 22.08], [1.93, 9.74, 19.71], [0.37, 8.2, 20.06], [0.41, 4.96, 31.07], [1.97, 6.58, 31.27], [1.97, 6.58, 28.9], [0.41, 4.96, 28.92], [0.4, 4.96, 26.65], [1.96, 6.59, 26.65], [1.96, 6.58, 24.38], [0.4, 4.96, 24.4], [0.39, 4.98, 22.14], [1.95, 6.59, 22.07], [1.93, 6.65, 19.74], [0.38, 5.03, 19.82]], "largest_force_eV_per_A": 0.071}, "run_times": ["structure search with the learned potential PET-MAD and D3 (108 atoms): 141 s on 16 vCPUs (AMD EPYC).", "r²SCAN+rVV10 relaxation of a slab in our DFT code, 5 runs (48 to 108 atoms): 47 to 1,613 s each on 16 vCPUs (AMD EPYC).", "r²SCAN+rVV10 single point of a slab in our DFT code, 5 runs (48 to 108 atoms): 26 to 190 s each on 16 vCPUs (AMD EPYC)."]}